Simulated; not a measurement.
{"formula": "Mg5Au4Al", "space_group": "P4/mmm", "property": "plasma frequency and Fermi velocity", "method": {"name": "r²SCAN", "program": "The DFT code and BoltzTraP2 26.3.1", "known_error": "In our tests on 28 metals, its plasma frequencies missed the measured ones by 13% in the median and were mostly too high, most of all in the magnets Fe and FeSn, at 1.7 and 2.6 times the measured."}, "notes": ["BoltzTraP2 interpolated the bands from 1834 irreducible k-points. The sums over the Fermi surface are at 300 K, without spin–orbit coupling. The plasma frequency is Drude's, unscreened. All electrons are taken to have one mean free path λ, which isn't calculated. Correlations that make electrons heavier are left out."], "structure": {"cell": {"a": 3.345, "c": 15.864}, "sites": [["Mg", "1a", 0, 0, 0], ["Mg", "2g", 0, 0, 0.1987], ["Mg", "2g", 0, 0, 0.3931], ["Au", "2h", 0.5, 0.5, 0.1002], ["Au", "2h", 0.5, 0.5, 0.3018], ["Al", "1d", 0.5, 0.5, 0.5]], "relaxed_in": "r²SCAN", "starting_structure": "a calculated one from the Alexandria database"}, "values": {"plasma_frequency_eV": 7.65, "rms_fermi_velocity_1e5_m_per_s": 11.6, "resistivity_times_mean_free_path_1e-16_ohm_m2": 10.2, "lowest_plasma_frequency_eV": 7.32, "highest_plasma_frequency_eV": 7.82, "resistivity_times_mean_free_path_along_best_axis_1e-16_ohm_m2": 9.91, "resistivity_times_mean_free_path_along_worst_axis_1e-16_ohm_m2": 10.9}, "ground_state": {"method": "r²SCAN", "program": "dft", "energy_above_hull_meV_per_atom": 78, "magnetic_order": "none"}, "notes_on_the_results": {"notes": ["The plasma frequency is 7.82 eV in the ab plane and 7.32 along c, with a root mean square of 7.65. On their own k-mesh, these sums have 0.30 states per eV and atom at the Fermi level.", "The resistivity times λ is 9.91 × 10⁻¹⁶ Ω m² in the ab plane and 10.9 along c, with a harmonic mean of 10.2."]}, "run_times": {"this_property": ["r²SCAN single point with band energies (10 atoms, 288 k-points, bands at 56 k-points): 29 s on 4 vCPUs (Intel Xeon).", "r²SCAN single point with band energies, 9 runs (10 atoms, 288 k-points): from 9 s (bands at 320 k-points) to 49 s (bands at 917 k-points) on 16 vCPUs, summing to 3.0 min.", "BoltzTraP2, band interpolation and Boltzmann transport, 5 runs (10 atoms, 7 bands): from 10 s (56 irreducible k-points) to 25 s (1,834 irreducible k-points) on 4 vCPUs (AMD EPYC), summing to 73 s.", "Together these used 54 vCPU-minutes."]}}